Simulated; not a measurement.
{"formula": "RbNaY2Cl8", "space_group": "P2/m", "property": "spin–orbit splittings at the band edges", "method": {"name": "r²SCAN with spin–orbit coupling", "program": "dft", "known_error": "In our tests on 11 semiconductors with no atom heavier than tellurium, r²SCAN's split-off energies were typically 5% under the measured ones (in Carrier and Wei, arXiv:cond-mat/0403409), while its gaps are usually too narrow, and its spin splittings have had only one test against measurement (Sakano et al., arXiv:1205.3005)."}, "notes": ["The bands, and so the gap, were made self-consistent with spin–orbit coupling, with no atom moved.", "The crystal has an inversion, which with time reversal keeps every level twofold, so no band's spins are split.", "Coordinates of k are in the reciprocal axes of the conventional cell.", "The remaining notes are on the crystal's structure and ground state.", "The gap of a halide in r²SCAN+rVV10 is typically 25 to 35% too narrow, by our tests."], "structure": {"cell": {"a": 6.4, "b": 8.241, "c": 6.761, "beta": 92.87}, "sites": [["Rb", "1a", 0, 0, 0], ["Na", "1b", 0, 0.5, 0], ["Y", "2l", 0.5, 0.257, 0.5], ["Cl", "2m", 0.2741, 0, 0.6179], ["Cl", "2n", 0.2671, 0.5, 0.6412], ["Cl", "4o", 0.2743, 0.2778, 0.175]], "relaxed_in": "r²SCAN+rVV10", "starting_structure": "a calculated one from the Alexandria database"}, "values": {"r²SCAN_gap_without_the_coupling_eV": 4.64, "r²SCAN_gap_with_the_coupling_eV": 4.64, "valence_top_at": "zone-boundary point k = (0.5, 0, −0.5)", "conduction_bottom_at": "Γ", "valence_spin_splitting_meV": 0, "valence_spin_splitting_coefficient_α_eV_Å": 0, "conduction_spin_splitting_meV": 0, "conduction_spin_splitting_coefficient_α_eV_Å": 0}, "ground_state": {"method": "r²SCAN+rVV10", "program": "dft", "energy_above_hull_meV_per_atom": 80, "magnetic_order": "none"}, "notes_on_the_results": {"notes": ["Without the coupling, neither edge is a threefold level that lies clear of the other bands, so no split-off energy is given."]}, "run_times": {"this_property": ["r²SCAN single point, 2 runs (12 atoms): 12 s (36 k-points) and 22 s (108 k-points) on 4 vCPUs (Intel Xeon).", "r²SCAN single point with band energies (12 atoms, 36 k-points, bands at 74 k-points): 10 s on 16 vCPUs (Intel Xeon).", "r²SCAN single point with band energies, 2 runs (12 atoms, 36 k-points): 10 s (bands at 11 k-points) and 24 s (bands at 21 k-points) on 4 vCPUs (Intel Xeon).", "r²SCAN+SOC single point with band energies (12 atoms, 36 k-points, with a search for the band edges over many further k-points): 13 s on 16 vCPUs (Intel Xeon).", "Together these used 11 vCPU-minutes."]}}